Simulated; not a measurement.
{"formula": "Ba3GeO", "space_group": "Imma", "property": "orbital make-up of the electronic states", "method": {"name": "r²SCAN+rVV10, with Löwdin's projections of the states", "program": "our DFT code", "known_error": "In our tests on 61 crystals, our DFT code and VASP agreed within 0.05 eV on a centre and 1 point on a share nine times in ten, but another choice of orbitals often changes a share by 10 to 60% of itself, and typically moves a centre by 0.1 eV, or by 0.3 for an early metal's d and 0.7 for a metal's p."}, "notes": ["Our DFT code projects the states on free atoms' orbitals, made orthogonal by Löwdin's method, and our own script averages over energy, so counts and shares are approximate.", "A shell's centre is the mean energy of the middle 80% of its filled states, over all its element's atoms, and its marks are the means around their 10% and 90% points. Its count includes its share of the bonds, so a formally empty shell has one too.", "What a shell has below the lowest energy that is counted, as in the 2s bands of N, O and F, is left out, so its count can be short.", "Energies are from the valence-band top, and states are counted down to −12 eV, or −17 for Ba 5p and Ge 4s. A shell may have gaps between its marks, so its centre is a mean and needn't be a level. Weight in a distant band can pull a mark far out, and the centre too.", "The shares of the highest filled and the lowest empty state are means over any states that are degenerate with them. Those within 0.3 eV can differ, since a flatter band nearby can outweigh that state.", "The rest of the states lies in shells that aren't named, such as most elements' outer s, or in no orbital, as between the atoms. Most metals' empty p shells aren't projected on, so their neighbours' counts and shares take in part of that weight.", "The empty d shell of Ba is projected on for the shares, and not for the counts.", "The d shell of Ba is wide enough to take in part of the neighbours' states, so its weight in the filled states can be too high.", "These states are calculated without spin–orbit coupling, which would split Ba 5p."], "caution": "The crystal's structure or ground state is in some doubt; see the notes after the results.", "structure": {"cell": {"a": 7.532, "b": 10.717, "c": 7.544}, "sites": [["Ba", "4e", 0, 0.25, 0.0784], ["Ba", "8g", 0.25, 0.5405, 0.25], ["Ge", "4e", 0, 0.25, 0.5109], ["O", "4a", 0, 0, 0]], "relaxed_in": "r²SCAN+rVV10", "starting_structure": "a calculated one from the Alexandria database"}, "values": {"filled_shells": {"Ba 5p": {"electrons_per_atom": 5.9, "centre_eV": -13.98, "lower_mark_eV": -14.6, "upper_mark_eV": -13.6}, "Ge 4s": {"electrons_per_atom": 1.7, "centre_eV": -7.17, "lower_mark_eV": -7.3, "upper_mark_eV": -7.1}, "Ge 4p": {"electrons_per_atom": 4.2, "centre_eV": -1.02, "lower_mark_eV": -1.6, "upper_mark_eV": -0.5}, "O 2p": {"electrons_per_atom": 5.3, "centre_eV": -3.76, "lower_mark_eV": -4.3, "upper_mark_eV": -3.2}}, "shares_within_0.3_eV_of_the_valence_band_top_percent": {"Ge 4p": 71, "Ba 5d": 21, "the rest": 7}, "shares_within_0.3_eV_of_the_conduction_band_bottom_percent": {"Ba 5d": 87, "Ge 4p": 6, "the rest": 6}, "shares_of_the_highest_filled_state_percent": {"Ge 4p": 77, "Ba 5d": 16, "O 2p": 1, "the rest": 6}, "shares_of_the_lowest_empty_state_percent": {"Ba 5d": 89, "Ge 4p": 4, "the rest": 6}}, "ground_state": {"method": "r²SCAN+rVV10", "program": "our DFT code", "energy_above_hull_meV_per_atom": 0, "magnetic_order": "none"}, "notes_on_the_results": {"notes": ["The highest energy at which Ba 5p holds most of the states is −13.43 eV, and the next band begins 5.90 eV above that.", "The remaining notes are on the crystal's structure and ground state.", "In r²SCAN+rVV10, a gap as narrow as this crystal's is often half the real one, or less."]}, "run_times": {"this_property": ["Our DFT code, r²SCAN+rVV10 single point with density of states, 2 runs (10 atoms, 6×6×6 k-mesh, 11×11×11 k-mesh for the density of states): 38 to 39 s each on 16 vCPUs (AMD EPYC).", "Of these, the runs added for the analysis of the shells (methods run: r²SCAN+rVV10) used 10 vCPU-minutes.", "Of these, the runs added for the analysis of the band edges (methods run: r²SCAN+rVV10) used 10 vCPU-minutes.", "A calculation may also rest on runs that weren't added for it."]}}